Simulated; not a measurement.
{"formula": "GaAlN2", "space_group": "P3m1", "property": "shifts of the vibrations at Γ with pressure", "method": {"name": "harmonic modes at Γ, from force constants by perturbation theory in r²SCAN, in cells with 2% less and more volume, with the shape and atoms relaxed", "program": "The DFT code, with our own scripts for the modes and their slopes", "known_error": "In our tests on 14 insulators without moments, half of 62 measured slopes, all under 10 cm⁻¹ per GPa, were met within 0.4, and nine in ten within 1.1."}, "notes": ["A Grüneisen parameter is −d ln ν/d ln V, and a slope is that times the frequency over the bulk modulus, both at zero pressure and 0 K.", "Polar modes are taken at their transverse frequencies.", "In our tests, two codes' Grüneisen parameters differed by up to 0.15 for lines above 170 cm⁻¹, and mostly by up to 0.4 for those from 90 to 150, and none under 90 was compared.", "The remaining notes are on the crystal's structure and ground state.", "The gap in r²SCAN is typically 20 to 30% too narrow, by our tests."], "values": {"highest_mode_slope_cm-1_per_GPa": 4.3, "highest_mode_gruneisen_parameter": 1.23, "least_gruneisen_parameter_of_modes_from_50_cm-1": -0.2, "modes": [{"frequency_cm-1": 191, "symmetry": "E", "allowed_in": "Raman and infrared", "gruneisen_parameter": -0.2, "slope_cm-1_per_GPa": -0.2, "kinetic_energy_and_motion": "Al 46%, Ga 31%, N 23%"}, {"frequency_cm-1": 425, "symmetry": "A1", "allowed_in": "Raman and infrared", "gruneisen_parameter": 1.17, "slope_cm-1_per_GPa": 2.4, "kinetic_energy_and_motion": "Ga 44%, Al 35%, N 21%"}, {"frequency_cm-1": 576, "symmetry": "E", "allowed_in": "Raman and infrared", "gruneisen_parameter": 1.49, "slope_cm-1_per_GPa": 4.2, "kinetic_energy_and_motion": "N 87%; stretches Ga–N"}, {"frequency_cm-1": 605, "symmetry": "A1", "allowed_in": "Raman and infrared", "gruneisen_parameter": 1.32, "slope_cm-1_per_GPa": 3.9, "kinetic_energy_and_motion": "N 58%, Al 42%; stretches Al–N"}, {"frequency_cm-1": 647, "symmetry": "E", "allowed_in": "Raman and infrared", "gruneisen_parameter": 1.56, "slope_cm-1_per_GPa": 4.9, "kinetic_energy_and_motion": "N 68%, Al 32%; stretches Al–N"}, {"frequency_cm-1": 720, "symmetry": "A1", "allowed_in": "Raman and infrared", "gruneisen_parameter": 1.23, "slope_cm-1_per_GPa": 4.3, "kinetic_energy_and_motion": "N 99%; stretches Al–N and Ga–N"}], "bulk_modulus_GPa": 205, "percent_change_of_axes_for_1_percent_of_volume": {"a": 0.33, "c": 0.34}}, "structure": {"cell": {"a": 3.143, "c": 5.093}, "sites": [["Ga", "1a", 0, 0, 0], ["Al", "1b", "1/3", "2/3", 0.498], ["N", "1a", 0, 0, 0.3851], ["N", "1b", "1/3", "2/3", 0.8698]], "relaxed_in": "r²SCAN", "starting_structure": "a calculated one from the Materials Project"}, "ground_state": {"method": "r²SCAN", "program": "dft", "energy_above_hull_meV_per_atom": 8, "magnetic_order": "none"}, "notes_on_the_results": {"notes": ["A separate calculation of its harmonic spectrum, by frozen waves, found no imaginary mode at its own wavevectors."]}, "run_times": {"this_property": ["r²SCAN relaxation in a fixed cell, 5 runs (4 atoms, 972 k-points): from 9 s (1 step) to 16 s (4 steps) on 4 vCPUs (AMD EPYC), summing to 63 s.", "r²SCAN DFPT Γ-point phonons with their ground state, 3 runs (4 atoms, 243 k-points): 13 to 14 s each on 4 vCPUs (AMD EPYC), summing to 40 s.", "Together these used 6.9 vCPU-minutes."]}}